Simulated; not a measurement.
{"formula": "Cs2PbF6", "space_group": "P-3m1", "property": "band gap under pressure", "method": {"name": "r²SCAN, from cells of slightly less and more volume with the shape and atoms relaxed, at 0 K", "program": "dft", "known_error": "In our tests of r²SCAN on nine mostly stiff crystals without moments, the gap's dE/d ln V was on average 1.0 eV from the measured one and its dE/dP 7 meV per GPa, though a soft crystal's error per GPa can be many times that."}, "notes": ["The slopes leave out spin–orbit coupling, which can change them.", "The remaining notes are on the crystal's structure and ground state.", "The gap of a halide in r²SCAN is typically 25 to 35% too narrow, by our tests."], "caution": "Some of these results are doubtful; see the notes after them.", "values": {"gap_slope_with_pressure_meV_per_GPa": 5.3, "gap_slope_with_log_volume_eV": -0.13, "least_direct_gap_slope_with_log_volume_eV": null, "hydrostatic_bulk_modulus_GPa": 24.1}, "structure": {"cell": {"a": 6.429, "c": 5}, "sites": [["Cs", "2d", "1/3", "2/3", 0.2964], ["Pb", "1a", 0, 0, 0], ["F", "6i", 0.1569, 0.8431, 0.7743]], "relaxed_in": "r²SCAN", "starting_structure": "a calculated one, made by putting other elements into a structure from the Materials Project or the Crystallography Open Database and relaxing it with the learned potential PET-OMat"}, "ground_state": {"method": "r²SCAN", "program": "dft", "energy_above_hull_meV_per_atom": 0, "band_gap_eV": 4.52, "band_gap_with_spin_orbit_eV": 4.51, "magnetic_order": "none"}, "notes_on_the_results": {"notes": ["With 2% less and more volume (steps of 0.02 in ln V), and the shape and atoms relaxed, the pressure changes by +0.51 and −0.45 GPa, which is a bulk modulus of 24.1 GPa. Each 1% of volume changes a by 0.26% and c by 0.48%.", "The r²SCAN gap changes by +1 meV when squeezed and by −4 meV when stretched, so dE/d ln V is −0.13 eV and dE/dP is 5.3 meV per GPa. The two sides differ, so that slope is rough.", "The least direct gap changes by +8 meV when squeezed and by −22 meV when stretched. Those make no single slope. The squeezed side alone gives a dE/d ln V of −0.38 eV and the stretched side −1.09, and neither counts as a result.", "A slope of under 1 eV in the volume is within the method's error, so even its sign is unsure.", "The remaining notes are on the crystal's structure and ground state.", "Learned potentials relaxed some other structures of this formula and put them higher, and DFT didn't calculate them, so one may still be lower."]}, "run_times": {"this_property": ["r²SCAN relaxation in a fixed cell, 7 runs (9 atoms, 243 k-points): from 5 s (1 step) to 8 s (4 steps) on 16 vCPUs (Intel Xeon), summing to 44 s.", "r²SCAN single point with band energies, 3 runs (9 atoms, 60 k-points, bands at 51 k-points): 12 s each on 4 vCPUs (Intel Xeon), summing to 36 s.", "Together these used 14 vCPU-minutes."]}}